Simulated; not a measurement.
{"formula": "LiTc2Br8", "space_group": "P1", "property": "magnetic ground state among collinear orders", "method": {"name": "r²SCAN+rVV10", "program": "dft", "known_error": "On insulators without a U in our tests, it told rightly whether a magnet has a net moment or is an antiferromagnet in 124 of 135, missed measured ordered moments by 0.4 μB on average, and gave an order to 9 of 22 that really have none. Its competing phases and elements may have used any of our builds. Put on one zero, their energies agreed within 0.13 meV per atom in nine of ten, but about one magnetic run in fifty ended in another state."}, "notes": ["The moments are spins alone, and a site's is that within a sphere whose radius is about 0.4 of its atom's shortest bond. That holds only a third to three quarters of a 4d or 5d ion's spin.", "A label such as Tc1 counts that element's sites, in the structure's order.", "Without a U, the gap in r²SCAN+rVV10 of a compound with moments on an open d shell can be several times too narrow."], "caution": "Some of these results are doubtful; see the notes after them.", "structure": {"cell": {"a": 6.288, "b": 6.548, "c": 7.566, "alpha": 107.43, "beta": 89.35, "gamma": 99.48}, "sites": [["Li", "1a", 0, 0, 0], ["Tc", "1a", -0.0352, 0.9936, 0.4679], ["Tc", "1a", 0.4978, 1.0022, 0.7138], ["Br", "1a", 0.1152, 0.7687, 0.6547], ["Br", "1a", 0.0873, 0.747, 0.1789], ["Br", "1a", 0.3714, 0.2444, 1.0044], ["Br", "1a", 0.3492, 0.221, 0.5259], ["Br", "1a", 0.6034, 0.7669, 0.8842], ["Br", "1a", 0.6073, 0.7482, 0.4097], ["Br", "1a", 0.8572, 0.2505, 0.7743], ["Br", "1a", 0.8634, 0.2358, 0.3039]], "relaxed_in": "r²SCAN+rVV10", "starting_structure": "a calculated one from the Alexandria database"}, "values": {"magnetic_order": "antiferromagnetic", "kind_of_order_is_decided_in_this_method": true, "net_moment_μB_per_formula_unit": 0.0, "site_moments_μB": {"Tc1": [1.82, -1.82], "Tc2": [1.79, -1.79], "Br5": [0.07, -0.07], "Br6": [0.05, -0.05], "Br7": [0.03, -0.03], "Br8": [0.08, -0.08]}, "list_of_orders": [{"order": "the ground state's order (spins opposed in none of the Tc1–Tc2 pairs at 3.72 Å, none at 3.78 Å, all at 6.40 Å and none of the Tc1–Tc1 pairs at 6.51 Å)", "energy_meV_per_magnetic_atom": -2.9}, {"order": "spins opposed in none of the Tc1–Tc2 pairs at 3.72 Å, none at 3.78 Å, none at 6.40 Å and all of the Tc1–Tc1 pairs at 6.51 Å", "energy_meV_per_magnetic_atom": -2.6}, {"order": "parallel spins", "energy_meV_per_magnetic_atom": 0}, {"order": "spins opposed in all of the Tc1–Tc2 pairs at 3.72 Å, none at 3.78 Å, all at 6.40 Å and all of the Tc1–Tc1 pairs at 6.51 Å", "energy_meV_per_magnetic_atom": 19.1}]}, "ground_state": {"method": "r²SCAN+rVV10", "program": "dft", "energy_above_hull_meV_per_atom": 20}, "notes_on_the_results": {"notes": ["By their coarse meshes of k-points, the list's energies can be several meV off.", "The crystal's relaxation moved far from the starting structure.", "Spins are parallel out to 6.29 Å, and opposed in all of the Tc1–Tc2 pairs at 6.47 Å and in none of the Tc1–Tc1 pairs at 6.55 Å. The spins form (001) layers 1.8 to 5.4 Å apart, two up and two down.", "This is the lowest state found from 30 collinear starts. The list's distances and energies, per Tc, are from rougher runs with fewer k-points, on one structure close to the final one. With the two compared states relaxed and with the full k-points, this state lies 3.6 meV per Tc below parallel spins. The list leaves out further states, from +3.7 up."]}}